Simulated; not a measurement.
{"formula": "TlZnPO4", "space_group": "P2_1", "property": "surface energy and band edges", "of": {"face": "(1 0 1)", "termination": "O, with Tl2O at 0.62 Å beneath it as cut"}, "method": {"name": "r²SCAN on a slab, with HSE06 for the band edges that are marked so", "program": "dft", "known_error": "In our tests on ten faces, ionisation energies were on average 0.4 eV off in HSE06 and 0.8 in r²SCAN, and up to 1.1 and 1.7 too low (MgO), and seven faces' affinities 0.3 and 0.4 eV off on average, and up to 0.9 and 1.2; the surface energy is untested."}, "notes": ["The band edges are the crystal's own, and leave out the face's states in the gap.", "The cut breaks 8.8 Tl–O (2.75 to 3.01 Å) and 2.9 Zn–O (1.95 Å) bonds per nm², for the two new faces together.", "The slab is bare and stoichiometric. A learned potential (PET-OMat) chose its cut and starting positions, from which r²SCAN relaxed it, with its middle held. A reconstruction may have been missed.", "The remaining notes are on the crystal's structure and ground state.", "The gap in r²SCAN is typically 20 to 30% too narrow, by our tests.", "With spin–orbit coupling a gap in r²SCAN is usually too narrow, so it needn't be nearer the real one than the gap without."], "structure": {"cell": {"a": 8.756, "b": 5.48, "c": 8.774, "beta": 90.91}, "sites": [["Tl", "2a", 0.0022, 0, 0.1888], ["Tl", "2a", 0.4953, 0.5201, 0.6809], ["Zn", "2a", 0.1731, 0.0118, 0.5975], ["Zn", "2a", 0.3286, 0.4863, 0.0742], ["P", "2a", 0.1912, 0.5118, 0.4005], ["P", "2a", 0.3072, 0.9891, 0.9316], ["O", "2a", 0.0321, 0.492, 0.3234], ["O", "2a", 0.2012, 0.3554, 0.5464], ["O", "2a", 0.2191, 0.7803, 0.0105], ["O", "2a", 0.2199, 0.23, 0.9583], ["O", "2a", 0.2264, 0.7809, 0.44], ["O", "2a", 0.3128, 0.4193, 0.2887], ["O", "2a", 0.3206, 0.9357, 0.7601], ["O", "2a", 0.467, 0.0111, 0.0063]], "relaxed_in": "r²SCAN", "starting_structure": "a calculated one from the Materials Project", "slab": {"atoms": 84, "thickness_A": 18.4, "surface_cell": {"a": 5.48, "b": 12.49, "gamma": 90.0}}}, "values": {"surface_energy_J_per_m2": 0.37, "ionisation_energy_eV": 6.45, "electron_affinity_eV": 2.22, "ionisation_energy_hse06_eV": 6.98, "electron_affinity_hse06_eV": 1.89, "gap_at_face_eV": 3.99, "filled_surface_states_above_valence_top_eV": 0.24, "tensile_surface_stress_averaged_over_directions_N_per_m": 0.0, "outer_atoms_move_out_from_slab_middle_A": {"O": -0.31}}, "ground_state": {"method": "r²SCAN", "program": "dft", "energy_above_hull_meV_per_atom": 0, "magnetic_order": "none"}, "notes_on_the_results": {"notes": ["The values leave out spin–orbit coupling, which takes the crystal's gap from 4.23 to 4.00 eV, and can move both band edges."]}, "run_times": {"this_property": ["The learned potential PET-OMat, first guess at the structure, which DFT may not use (28 atoms): 14 s on 4 vCPUs (Intel Xeon).", "The learned potential PET-OMat, screening and relaxations of candidate slabs, 3 runs (at most 128 atoms): from 5.4 min (1 face) to 16 min (12 faces) on 16 vCPUs, summing to 27 min.", "r²SCAN relaxation in a fixed cell, 8 runs (6 k-points, cell with vacuum): from 25 s (56 atoms, 7 steps) to 58 s (84 atoms, 7 steps) on 16 vCPUs (AMD EPYC), summing to 5.3 min.", "r²SCAN single point, 11 runs (cell with vacuum): from 14 s (56 atoms, 6 k-points) to 58 s (84 atoms, 12 k-points) on 16 vCPUs (AMD EPYC), summing to 6.0 min.", "r²SCAN single point, 4 runs: from 19 s (28 atoms, 32 k-points) to 36 s (28 atoms, 36 k-points) on 4 vCPUs (AMD EPYC), summing to 94 s.", "r²SCAN single point with band energies, 4 runs (84 atoms, cell with vacuum): from 77 s (8 k-points, bands at 18 k-points) to 1.9 min (12 k-points, bands at 29 k-points) on 16 vCPUs (AMD EPYC), summing to 6.7 min.", "r²SCAN single point with band energies, 2 runs (28 atoms, bands at 1 k-point): 13 s (16 k-points) and 14 s (18 k-points) on 4 vCPUs (AMD EPYC).", "HSE06 single point with band energies (28 atoms, 18 k-points, bands at 3 k-points): 37 s on 16 vCPUs (AMD EPYC).", "HSE06 single point, 3 runs (56 atoms, cell with vacuum): from 64 s (3 k-points) to 84 s (6 k-points) on 16 vCPUs (AMD EPYC), summing to 3.9 min.", "Together these used 13 vCPU-hours.", "These runs were for 4 cuts of its faces together."]}}